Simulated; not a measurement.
{"formula": "CdBeTe2", "space_group": "I-42d", "property": "point defect", "of": {"defect": "I on Te's site"}, "method": {"name": "r²SCAN+rVV10 supercell at one k-point, searched from several starting structures in PBEsol, corrected for its size, and set against HSE06's band edges", "program": "VASP 6.6.1, with our DFT code for the band edges and the permittivity, and pydefect 0.10.1 for the correction"}, "notes": ["Charges from +1 to −1 were calculated, in a supercell of 48 atoms whose images lie 11.4 Å apart. There, at one mean-value k-point, away from Γ, VASP relaxed 13 defect structures with PBEsol, and then, with r²SCAN+rVV10, the best at each charge that the defect held. A relaxation stops, often at its first step in the second functional, once it is predicted to gain under 4 meV more in the first or 8 meV in the second, and that gain is counted. One that runs out of steps may have up to 50 meV left. The size correction (after Kumagai and Oba) uses a static permittivity of 9.6 to 10.0 by axis.", "The remaining notes are on the crystal's structure and ground state.", "The gap in r²SCAN+rVV10 is typically 20 to 30% too narrow, by our tests.", "With spin–orbit coupling a gap in r²SCAN+rVV10 is usually too narrow, so it needn't be nearer the real one than the gap without."], "caution": "Some of these results are doubtful; see the notes after them.", "values": {"host_band_gap_eV": 2.73, "stable_charges": [1, -1], "transition_levels": [{"charges": "+1/-1", "above_valence_band_eV": 2.12, "below_conduction_band_eV": 0.61}], "formation_energy_with_fermi_level_at_valence_band_top_eV": {"+1": -0.36, "-1": 3.89}, "formation_energy_with_fermi_level_in_mid_gap_eV": 1.01, "growth_for_these_energies": {"favours_the_defect": "most", "chemical_potentials_from_elements_at_0_K_eV": {"I": -1.06, "Te": -0.92}, "in_equilibrium_with": ["the phases into which the crystal would decompose, in its place", "elemental Be", "I₂ gas at 1000 K and 1 bar", "solid BeTe from the Materials Project"]}}, "structure": {"cell": {"a": 6.141, "c": 11.774}, "sites": [["Cd", "4a", 0, 0, 0], ["Be", "4b", 0, 0, 0.5], ["Te", "8d", 0.3002, 0.25, 0.125]], "relaxed_in": "r²SCAN+rVV10", "starting_structure": "a calculated one from the Alexandria database"}, "ground_state": {"method": "r²SCAN+rVV10", "program": "our DFT code", "energy_above_hull_meV_per_atom": 18, "magnetic_order": "none"}, "notes_on_the_results": {"notes": ["Aligned by the mean electrostatic potential, HSE06's valence-band top lies 0.25 eV below r²SCAN+rVV10's, and its conduction-band bottom 0.19 eV above r²SCAN+rVV10's, whose gap is 2.29 eV with the supercell's settings. These values leave out spin–orbit coupling, which narrows the ground state's gap by 0.26 eV. Unless it is said below, a deep level stays put while those edges move, so its depth changes by that edge's shift.", "The level (+1/−1) takes more than one electron at once (negative U), and there the charge 0 lies 0.31 eV higher with its electron self-trapped (and its self-interaction taken out).", "At a charge of +1, it has 2 Be at 2.61 Å and 2 Cd at 3.05 to 3.09 Å, where Te had 2 Be at 2.46 Å and 2 Cd at 2.81 Å. At a charge of −1, it has 2 Be at 2.43 Å and 2 Cd at 3.18 to 3.27 Å, where Te had 2 Be at 2.46 Å and 2 Cd at 2.81 Å, and lies 0.7 Å off the site, and 2 Cd atoms have moved 0.7 to 1.0 Å off their sites.", "These energies put the crystal 18 meV per atom above its competing phases of other formulas, which is within the functional's error, so it is taken as level with them, which narrows the chemical potentials' range or fixes them.", "The following capture's numbers are only for information, and aren't settled, since one of its two states is never stable. At a charge of 0 the defect can capture a hole from the valence-band top, which frees 2.44 eV. The atoms then move, by 7.0 amu^½ Å in mass-weighted distance, and give 0.70 eV to phonons, so the emission peaks at 1.74 eV. Of that relaxation, 0.07 eV is the correction for the cell's size, mostly for the ions' polarisation beyond it. The motion and its forces are only those within the cell. By the forces that set off that motion, the phonons' mean energy is 22 meV, and so the Huang–Rhys factor is 31. That makes the band 0.29 eV wide at half its height in the cold, and 0.46 eV at 300 K. The two states' parabolas cross 1.1 eV up, which is the classical barrier to capture without light. Any error in HSE06's gap passes into these energies. This capture is at the level (+1/0), 2.44 eV above the valence-band top and 0.29 eV below the conduction-band bottom. That isn't among the levels above, since the state at a charge of 0 misses being stable by 0.31 eV where it comes nearest. In that state the electron traps itself. 40% of its orbital is on one Cd, with 11% on one I and 30% in all on three Te nearby. The Cd's 3 bonds to Te, of 2.77 Å, lengthen by between 0.14 and 0.22 Å, and its bond to I, of 3.09 Å, lengthens by 0.05 Å. The Cd moves 0.35 Å relative to those neighbours.", "With the Fermi level at the valence-band top, the formation energy is 2.08 eV at a charge of 0. By these runs that charge is never stable.", "I₂ is taken as no richer than at 1000 K and 1 bar, and all else is at 0 K. With the Fermi level less than 0.36 eV above the valence-band top its energy is below zero, so it would form until it had pushed the Fermi level back.", "Only the nearest neighbours are listed, so longer bonds may be left out. HSE06 often makes so wide a gap too narrow, by a few tenths of an eV or, in the widest, by over 2 eV, so levels may lie further from one edge or both than is given, and one just inside the true gap may be missed. The edges' error also passes into the formation energies of charged states, and of those with a shallow or localised carrier."], "on_the_method": {"known_error": "Twenty donors' levels were 0.15 eV from measured ones on average, but the seven deeper than 0.1 eV were 0.4 off and the worst 1.4; formation energies were 0.5 eV off for Schottky and Frenkel pairs, nearly all in halides, and a like calculation of neutral oxygen vacancies was 0.8 eV off."}}, "run_times": {"this_property": ["Our DFT code, r²SCAN single point, 2 runs (8 atoms): 7 s (75 k-points) and 13 s (200 k-points) on 4 vCPUs (AMD EPYC).", "Our DFT code, r²SCAN single point with band energies, 3 runs (8 atoms, 75 k-points): from 10 s (bands at 9 k-points) to 19 s (bands at 49 k-points) on 4 vCPUs (AMD EPYC), summing to 39 s.", "Our DFT code, HSE06 single point with band energies (8 atoms, 75 k-points, bands at 3 k-points): 84 s on 16 vCPUs (AMD EPYC).", "Our DFT code, r²SCAN single point with band energies (8 atoms, 5×5×5 k-mesh, bands at 4 k-points): 8 s on 4 vCPUs (AMD EPYC).", "Our DFT code, r²SCAN DFPT Γ-point phonons, permittivity and Born charges with their ground state (8 atoms, 75 k-points, further k-points of its own for the field's response): 38 s on 16 vCPUs (AMD EPYC).", "pydefect, finite-size charge corrections, 16 runs: 2 to 3 s each on 4 vCPUs, summing to 35 s.", "Its runs, timed or not, include those on the perfect crystal, and any on an element, but not those behind its hull of competing phases."]}}